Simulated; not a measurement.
{"formula": "Ni2ZrTe3", "space_group": "C2/m", "property": "Bader charges", "method": {"name": "r²SCAN, with Bader's analysis of the density", "program": "our DFT code", "known_error": "In our tests on over 100 crystals, our DFT code's and VASP's mean charges of an element differed by 0.01 e in the median, and by about 0.3 e at most, in perchlorates, where our DFT code's match a calculation with all the electrons."}, "notes": ["Sites are numbered by element in the order of the structure's list, and are given only where an element's atoms differ by 0.05 e or more.", "A Bader charge is not an oxidation state: in a salt it's usually smaller, and in an alloy it also counts how the atoms share the space.", "Our own script averages the atoms' charges, and gives any maximum of the density on a bond between two like atoms of a non-metal or metalloid to those atoms.", "Electrons between the atoms, as in an electride, count as an atom's unless the density has a maximum there.", "The values leave out spin–orbit coupling."], "caution": "The crystal's structure or ground state is in some doubt; see the notes after the results.", "values": {"mean_charges_e": {"Ni": 0.0, "Zr": 1.67, "Te": -0.56}, "charges_of_unlike_sites_e": {"Te1": -0.63, "Te2": -0.68, "Te3": -0.36}, "mean_basin_volumes_Å3": {"Ni": 14.6, "Zr": 14.8, "Te": 33.3}}, "structure": {"cell": {"a": 20.274, "b": 3.922, "c": 7.374, "beta": 100.88}, "sites": [["Ni", "4i", 0.0498, 0, 0.1375], ["Ni", "4i", 0.2806, 0, 0.5893], ["Zr", "4i", 0.351, 0, 0.9582], ["Te", "4i", 0.072, 0, 0.8119], ["Te", "4i", 0.2545, 0, 0.2327], ["Te", "4i", 0.4092, 0, 0.6445]], "relaxed_in": "r²SCAN", "starting_structure": "a calculated one from the Alexandria database"}, "ground_state": {"method": "r²SCAN", "program": "our DFT code", "energy_above_hull_meV_per_atom": 56, "magnetic_order": "antiferromagnetic"}, "notes_on_the_results": {"notes": ["The remaining notes are on the crystal's structure and ground state.", "Another structure of this formula, one from OQMD in space group P2_1/m, lies 42 meV per atom below the crystal.", "DFT often gives a metal weak moments that the real one lacks, so this one's may not be real.", "In its magnetic order, a distortion strains the crystal by up to 0.4% and shifts atoms by up to 0.04 Å, which is averaged out in the structure that is given."]}, "run_times": {"this_property": ["Our DFT code, r²SCAN single point with Bader charges (24 atoms, 200 k-points, spin-polarised): 7.9 min on 16 vCPUs (Intel Xeon)."]}}